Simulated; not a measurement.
{"formula": "C3F4", "space_group": "Pbcn", "property": "electric field gradients and quadrupole couplings", "method": {"name": "r²SCAN+rVV10", "program": "dft", "known_error": "In our tests on 74 crystals, 83 quadrupole couplings of various elements lay typically 10% from the measured ones, and within 25% four times in five, though small ones can be far off."}, "notes": ["The gradients are for atoms at rest. Vzz is the tensor's principal value of largest size. A site's number counts its element's sites in the structure's order.", "The remaining notes are on the crystal's structure and ground state.", "A real form can lie above another if it is made at high pressure or temperature. DFT can also misrank two forms, as r²SCAN puts rutile above anatase, and hcp Co above bcc.", "In a crystal of molecules, the gap in r²SCAN+rVV10 was typically 35 to 45% narrower than by G₀W₀ in our tests."], "structure": {"cell": {"a": 7.969, "b": 4.954, "c": 8.04}, "sites": [["C", "4c", 0, 0.0842, 0.25], ["C", "8d", 0.0579, 0.346, 0.1927], ["F", "8d", 0.0953, 0.086, 0.8455], ["F", "8d", 0.1574, 0.4776, 0.0929]], "relaxed_in": "r²SCAN+rVV10", "starting_structure": "a measured one from the Crystallography Open Database"}, "values": {"sites": {"C1": {"Vzz_1e21_V_per_m2": -4.58, "asymmetry": 0.42, "Vzz_axis": "at 90° to its shortest bond (to F)"}, "C2": {"Vzz_1e21_V_per_m2": 3.97, "asymmetry": 0.79, "Vzz_axis": "towards a neighbouring F"}, "F1": {"Vzz_1e21_V_per_m2": 27.4, "asymmetry": 0.05}, "F2": {"Vzz_1e21_V_per_m2": 28.4, "asymmetry": 0.17}}}, "ground_state": {"method": "r²SCAN+rVV10", "program": "dft", "energy_above_hull_meV_per_atom": 649, "magnetic_order": "none"}, "notes_on_the_results": {"notes": ["By Löwdin's projections, C1's p orbital along the axis of Vzz holds 1.08 electrons, and the two across it 0.73 each on average; C2's p orbital along the axis of Vzz holds 0.74 electrons, and the two across it 1.02 each on average. These counts move charge from anions to cations, so they compare only between sites with like neighbours, and to about 0.03 electron. In our tests such counts followed large changes of a gradient, but not always those of about 10%.", "The remaining notes are on the crystal's structure and ground state.", "Its volume ends 10% smaller than in the measured structure from which it began. The calculation leaves out thermal and zero-point expansion.", "Another structure of this formula, a measured one (COD 7150448) in space group P2_1/c, made of separate C₆F₈ molecules, lies 299 meV per atom below the crystal."]}, "run_times": {"this_property": ["r²SCAN+rVV10 single point with electric field gradients (28 atoms, 128 k-points): 11 s on 16 vCPUs (Intel Xeon).", "r²SCAN+rVV10 single point (28 atoms, 128 k-points): 12 s on 16 vCPUs (AMD EPYC).", "Together these used 6.1 vCPU-minutes."]}}